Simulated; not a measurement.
{"formula": "K2Mn(SeO3)2", "space_group": "R-3m", "property": "magnetic ordering temperature, exchange couplings and magnons", "method": {"name": "r²SCAN+U (U = 1.7 eV on Mn) fit to collinear orders' energies, with a classical Monte Carlo", "program": "The DFT code and UppASD 6.0.2", "known_error": "On oxides and fluorides with a U it was mostly too low, and came within a quarter of the measured ordering temperature for 7 of 9 in our first test but only 1 of 11 in a second, where it gave 0.1 to 2 times the measured one, and it was far too high for a ferromagnetic iodide."}, "notes": ["These values belong to the calculated collinear order, which may well not be the real one, and another order would have others.", "The couplings are from the energies of collinear orders, with the relaxed crystal held. 6 runs were made, in cells of up to 22 atoms. The k-meshes have 30 to 36 points.", "They are fitted to E = −Σ J e·e over pairs of unit vectors, so a positive J favours parallel spins. There are 3 couplings, out to 9.0 Å, which take in those of longer bonds. They have as many terms as there are energies, so nothing tests the fit.", "The model leaves out anisotropy, which can hold a collinear order against a small gain.", "The Curie–Weiss temperature is much rougher than an ordering temperature, and can have the wrong sign where couplings compete.", "A coupling's neighbours are the number of such pairs that an atom of its first site has, on average.", "With the same couplings, quantum spins S would have mean-field and Curie–Weiss temperatures (S + 1)/S times as large as these classical ones.", "With a U the couplings and magnons may still be too strong. Classical spins order too low, which can hide that in the temperature.", "The remaining notes are on the crystal's structure and ground state.", "In our tests on oxides of divalent Mn or Ni, the gap in r²SCAN with a U was mostly too narrow, by up to 1.8 eV.", "r²SCAN+U can choose the wrong magnetic order, or give one to a crystal that really has none."], "caution": "Some of these results are doubtful; see the notes after them.", "structure": {"cell": {"a": 5.619, "c": 18.651}, "sites": [["K", "6c", 0, 0, 0.1951], ["Mn", "3a", 0, 0, 0], ["Se", "6c", 0, 0, 0.3721], ["O", "18h", 0.1588, 0.8412, 0.59]], "relaxed_in": "r²SCAN+U (U = 1.7 eV on Mn)", "starting_structure": "a measured one from the Crystallography Open Database"}, "values": {"neel_temperature_K": null, "mean_field_temperature_K": null, "curie_weiss_temperature_K": -29, "model_keeps_the_order": false, "magnon_bandwidth_meV": null, "mean_spins_with_what_they_induce_μB": {"Mn": 5.0}, "chief_couplings": [{"pair": "Mn–Mn", "distance_Å": 5.62, "neighbours": 6, "spins": "67% opposed", "J_meV": -1.23}, {"pair": "Mn–Mn", "distance_Å": 7.01, "neighbours": 6, "spins": "67% opposed", "J_meV": -0.02}, {"pair": "Mn–Mn", "distance_Å": 8.99, "neighbours": 6, "spins": "parallel", "J_meV": 0.0}]}, "measured": ["The measured magnetic order is antiferromagnetic, in a non-collinear Y pattern, at 0.08 K, by neutron diffraction, on a single crystal (Zhu et al., arXiv:2602.11983, 2026).", "The measured Néel temperature is about 4 K, from the magnetic susceptibility, on a single crystal (Zhu et al., arXiv:2602.11983, 2026).", "The measured Weiss temperature is −25.7 K, along c, from the magnetic susceptibility, on a single crystal (Zhu et al., arXiv:2602.11983, 2026).", "The measured Weiss temperature is −29.1 K, in the basal plane, with the field along a, from the magnetic susceptibility, on a single crystal (Zhu et al., arXiv:2602.11983, 2026).", "A real order can be non-collinear, or repeat over a longer distance than any of the few arrangements that are calculated.", "A measured Weiss temperature is the intercept of a fit, and depends on the range that is fitted and on the crystal field as well as on the exchange.", "Measured: Curie-Weiss temperature -29.1 K (in the basal plane, with the field along a, from the magnetic susceptibility, on a single crystal).", "Measured: Curie-Weiss temperature -25.7 K (along c, from the magnetic susceptibility, on a single crystal)."], "ground_state": {"method": "r²SCAN+U", "program": "dft", "energy_above_hull_meV_per_atom": 0, "magnetic_order": "antiferromagnetic"}, "notes_on_the_results": {"notes": ["All of one atom's couplings add up to: Mn +2.51 meV. In such a sum each counts as positive where it favours this order. In the model, parallel spins lie 5.0 meV per spin above this order, with the structure held.", "Cooled in UppASD, the model ends in a spiral or canted state, 0.60 meV per spin below this order. That gain is 32.2% of the cooled state's energy. In that state the Mn–Mn pairs at 5.62 Å that are parallel in this order have a mean cosine of −0.50, and the Mn–Mn pairs at 5.62 Å that are opposed in this order have a mean cosine of −0.50.", "In a classical Monte Carlo (UppASD) the cooled state orders at 4.5 K, against 14 K in mean field. Since that state isn't the collinear order that was calculated, neither of its temperatures is given as a value. In one direction its order has next to no stiffness, since its layers or chains are hardly coupled or since couplings cancel, and a lone layer or chain of such spins never quite orders. So the Monte Carlo's figure is only an estimate: the temperature at which the order spreads across the finite sample that was simulated, or across one of its layers. Whether and where the real crystal orders would depend on its anisotropy and on quantum fluctuations, which are left out."]}, "run_times": {"this_property": ["r²SCAN+U single point, 2 runs (22 atoms, 36 k-points, spin-polarised): 11 to 12 s each on 16 vCPUs (AMD EPYC).", "r²SCAN+U single point, 4 runs (22 atoms, spin-polarised): from 16 s (32 k-points) to 23 s (30 k-points) on 4 vCPUs (AMD EPYC), summing to 78 s.", "UppASD, classical Heisenberg Monte Carlo temperature scan with the model's ground state (2 spins and 18 couplings per cell, supercells of some thousands of spins): 61 s on 16 vCPUs (AMD EPYC).", "Together these used 28 vCPU-minutes."]}}